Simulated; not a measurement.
{"formula": "Cu3Ni2RhO6", "space_group": "C2/m", "property": "Bader charges", "method": {"name": "r²SCAN+U (U = 3 eV on Cu and 2.4 eV on Ni), with Bader's analysis of the density", "program": "our DFT code", "known_error": "In our tests on over 100 crystals, our DFT code's and VASP's mean charges of an element differed by 0.01 e in the median, and by about 0.3 e at most, in perchlorates, where our DFT code's match a calculation with all the electrons."}, "notes": ["A Bader charge is not an oxidation state: in a salt it's usually smaller, and in an alloy it also counts how the atoms share the space.", "Our own script averages the atoms' charges, and gives any maximum of the density on a bond between two like atoms of a non-metal or metalloid to those atoms.", "Electrons between the atoms, as in an electride, count as an atom's unless the density has a maximum there.", "The remaining notes are on the crystal's structure and ground state.", "r²SCAN+U can choose the wrong magnetic order, or give one to a crystal that really has none."], "caution": "The crystal's structure or ground state is in some doubt; see the notes after the results.", "structure": {"cell": {"a": 5.184, "b": 9, "c": 5.959, "beta": 106.99}, "sites": [["Cu", "2a", 0, 0, 0], ["Cu", "4g", 0, 0.3422, 0], ["Ni", "4h", 0, 0.1667, 0.5], ["Rh", "2d", 0, 0.5, 0.5], ["O", "4i", 0.1099, 0, 0.3196], ["O", "8j", 0.1043, 0.3358, 0.32]], "relaxed_in": "r²SCAN+U (U = 3 eV on Cu and 2.4 eV on Ni)", "starting_structure": "a guess, made by putting other elements into another crystal's structure, and relaxing or resizing it with learned potentials"}, "values": {"mean_charges_e": {"Cu": 0.65, "Ni": 1.38, "Rh": 1.61, "O": -1.05}, "mean_basin_volumes_Å3": {"Cu": 14.2, "Ni": 8.2, "Rh": 10.7, "O": 10.5}}, "ground_state": {"method": "r²SCAN+U", "program": "our DFT code", "energy_above_hull_meV_per_atom": 49, "magnetic_order": "ferrimagnetic"}, "notes_on_the_results": {"notes": ["The remaining notes are on the crystal's structure and ground state.", "The crystal comes out as a metal with its U, which suits insulators: a U favours moments, and an order of charges or orbitals that would open a gap can be missed.", "The ground state leaves out spin–orbit coupling, which is strong on Rh, and can change or remove the moments, and with them the order and any gap."]}, "run_times": {"this_property": ["Our DFT code, r²SCAN+U single point with Bader charges (12 atoms, 720 k-points, spin-polarised): 70 s on 16 vCPUs (AMD EPYC)."]}}